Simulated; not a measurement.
{"formula": "Ba8SrMg2", "space_group": "C2/m", "property": "plasma frequency and Fermi velocity", "method": {"name": "r²SCAN", "program": "The DFT code and BoltzTraP2 26.3.1", "known_error": "In our tests on 28 metals, its plasma frequencies missed the measured ones by 13% in the median and were mostly too high, most of all in the magnets Fe and FeSn, at 1.7 and 2.6 times the measured."}, "notes": ["BoltzTraP2 interpolated the bands from 699 irreducible k-points. The sums over the Fermi surface are at 300 K, without spin–orbit coupling. The plasma frequency is Drude's, unscreened. All electrons are taken to have one mean free path λ, which isn't calculated. Correlations that make electrons heavier are left out.", "These are the figures of the magnetic order that is given, and can change much with that order."], "caution": "The crystal's structure or ground state is in some doubt; see the notes after the results.", "structure": {"cell": {"a": 20.601, "b": 6.448, "c": 10.098, "beta": 113.35}, "sites": [["Ba", "4i", 0.1205, 0, 0.4818], ["Ba", "4i", 0.1904, 0, 0.9505], ["Ba", "4i", 0.34, 0, 0.758], ["Ba", "4i", 0.4451, 0, 0.2686], ["Sr", "2a", 0, 0, 0], ["Mg", "4i", 0.2799, 0, 0.3446]], "relaxed_in": "r²SCAN", "starting_structure": "a calculated one from the Alexandria database"}, "values": {"plasma_frequency_eV": 1.28, "rms_fermi_velocity_1e5_m_per_s": 1.85, "resistivity_times_mean_free_path_1e-16_ohm_m2": 60.0, "lowest_plasma_frequency_eV": 1.19, "highest_plasma_frequency_eV": 1.36, "resistivity_times_mean_free_path_along_best_axis_1e-16_ohm_m2": 53.7, "resistivity_times_mean_free_path_along_worst_axis_1e-16_ohm_m2": 68.2}, "ground_state": {"method": "r²SCAN", "program": "dft", "energy_above_hull_meV_per_atom": 48, "magnetic_order": "ferromagnetic", "kind_of_order_is_decided_in_this_method": false}, "notes_on_the_results": {"notes": ["The plasma frequency is 1.36 eV along b, 1.28 at 13° from the normal to the ab plane and 1.19 at 13° from a, with a root mean square of 1.28.", "The resistivity times λ is 53.7 × 10⁻¹⁶ Ω m² along b, 59.7 at 11° from the normal to the ab plane and 68.2 at 11° from a, with a harmonic mean of 60.0.", "The mean plasma frequency is 0.92 eV for the majority spin and 0.89 eV for the minority spin, which add in squares. In these sums the two spins have 0.62 and 0.40 states per eV and atom, with root-mean-square velocities of 1.70 and 2.07 × 10⁵ m/s. With one relaxation time, the current's spin polarisation is 3%, in favour of the majority spin.", "The remaining notes are on the crystal's structure and ground state.", "The magnetic order is undecided, since the lowest states are too close to rank with confidence. DFT often gives a metal weak moments that the real one lacks, so this one's may not be real."]}, "run_times": {"this_property": ["r²SCAN single point with band energies, 7 runs (11 atoms, 160 k-points, spin-polarised): from 77 s (bands at 40 k-points) to 2.9 min (bands at 699 k-points) on 16 vCPUs (AMD EPYC), summing to 15 min.", "BoltzTraP2, band interpolation and Boltzmann transport, 4 runs (11 atoms): from 4 s (17 bands, 40 irreducible k-points) to 6 s (18 bands, 699 irreducible k-points) on 4 vCPUs (AMD EPYC), summing to 18 s.", "Together these used 3.9 vCPU-hours."]}}